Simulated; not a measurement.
{"formula": "LaCuO2", "space_group": "R-3m", "property": "point defect", "of": {"defect": "Cu vacancy"}, "method": {"name": "HSE06 supercell at one k-point, with the atoms held where r²SCAN left them after a search in PBEsol, and corrected for its size", "program": "VASP 6.6.1, with our DFT code for the band gap and the permittivities, and pydefect 0.10.1 for the correction", "known_error": "This sort of defect wasn't checked systematically, but donors' levels deeper than 0.1 eV were 0.3 eV from measured ones on average, and anion vacancies' 0.5 eV; it binds localised holes less deeply than our study in r²SCAN, by up to 2 eV in the widest gaps."}, "notes": ["Charges from +1 to −1 were calculated, in a supercell of 48 atoms whose images lie 9.8 Å apart. There, at one mean-value k-point, away from Γ, VASP relaxed eight defect structures with PBEsol, and then, with r²SCAN, the best at each charge that the defect held. A relaxation stops, often at its first step in the second functional, once it is predicted to gain under 4 meV more in the first or 8 meV in the second, and that gain is counted. One that runs out of steps may have up to 50 meV left. The size correction (after Kumagai and Oba) uses a static permittivity of 8.3 to 14.2 by axis.", "The remaining notes are on the crystal's structure and ground state.", "r²SCAN binds monovalent Cu in oxides too weakly against divalent Cu and the metal, by about 0.1 eV for each Cu atom in our test against measurement. So it makes Cu₂O unstable against CuO and Cu, though the real one is stable.", "r²SCAN puts Cu's and Ag's filled d levels too high, so such a compound's gap is typically 0.8 to 1.5 eV too narrow, and can close."], "caution": "Some of these results are doubtful; see the notes after them.", "values": {"host_band_gap_eV": 3.87, "stable_charges": [0, -1], "further_charges_may_be_stable": true, "transition_levels": [{"charges": "0/-1", "above_valence_band_eV": null, "below_conduction_band_eV": null}]}, "structure": {"cell": {"a": 3.853, "c": 16.889}, "sites": [["La", "3a", 0, 0, 0], ["Cu", "3b", 0, 0, 0.5], ["O", "6c", 0, 0, 0.3937]], "relaxed_in": "r²SCAN", "starting_structure": "a measured one from the Crystallography Open Database"}, "ground_state": {"method": "r²SCAN", "program": "our DFT code", "energy_above_hull_meV_per_atom": 19, "magnetic_order": "none"}, "notes_on_the_results": {"notes": ["VASP then ran HSE06 on two of the defect's structures and on the perfect cell, with the atoms held. Those are the states that were stable in r²SCAN or might become so, and the hybrid hasn't tested any other charge. The valence-band top is the perfect cell's highest level, moved by r²SCAN's step from its k-point to the true top, and the gap of 3.9 eV is HSE06's by our DFT code.", "As the Fermi level rises through the gap, the defect's charge goes from 0 to −1. (0/−1) isn't settled: at a charge of 0, the study in r²SCAN, with self-interaction taken out, traps its hole, and the hybrid binds it less than that study does, and by under 0.6 eV if at all, on a structure from that study. It isn't known whether the defect can turn positive.", "Counting from the valence-band top, the study from r²SCAN's energies, in the same gap, has (0/−1) at 0.71 eV. That study's energy at a charge of 0 isn't plain r²SCAN's, whose self-interaction tends to spread a carrier. The trapped hole's energy is taken from its orbital, as calculated in the same structure without that carrier.", "At a charge of −1, its 2 nearest O (at first 1.79 Å away) move about 0.15 Å outwards.", "With self-interaction taken out, the study in r²SCAN traps a hole 0.71 eV from the valence-band top, at a charge of 0. Methods can differ by half an eV or more on such a carrier, even on one structure.", "Much of the conduction-band bottom lies on La, whose 4f levels r²SCAN misplaces, so the defect's levels are less sure than usual.", "These further numbers aren't settled. A state at a charge of 0 isn't counted, since a carrier is bound less than in r²SCAN with its self-interaction taken out. If it is counted, then by HSE06's own states, at 0 and −1, (0/−1) lies 0.28 eV above the valence-band top.", "No starting structure put a second hole into the first one's distortion, so a state with two may lie lower than any here, which would deepen its level or add one.", "HSE06 often makes so wide a gap too narrow, by a few tenths of an eV or, in the widest, by over 2 eV, so levels may lie further from one edge or both than is given, and one just inside the true gap may be missed."]}, "run_times": {"this_property": ["Our DFT code, r²SCAN single point (4 atoms, 196 k-points): 6 s on 4 vCPUs (AMD EPYC).", "Our DFT code, HSE06 single point with band energies (4 atoms, 196 k-points, bands at 1 k-point): 17 s on 16 vCPUs (AMD EPYC).", "Our DFT code, r²SCAN single point with band energies (4 atoms, 256 k-points, bands at 4 k-points): 6 s on 4 vCPUs (AMD EPYC).", "Our DFT code, r²SCAN DFPT Γ-point phonons, permittivity and Born charges with their ground state (4 atoms, 196 k-points, further k-points of its own for the field's response): 22 s on 4 vCPUs (AMD EPYC).", "pydefect, finite-size charge corrections, 11 runs: 2 to 3 s each on 4 vCPUs (AMD EPYC), summing to 26 s.", "Its runs, timed or not, include those on the perfect crystal, and the semilocal search for the defect's structures."]}}